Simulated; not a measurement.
{"formula": "BaLa4Cu4FeO13", "space_group": "P4/m", "property": "magnetic ground state among collinear orders", "method": {"name": "r²SCAN+U (U = 2.5 eV on Fe)", "program": "dft", "known_error": "On oxides and halides with a U in our tests, it told rightly whether a magnet has a net moment or is an antiferromagnet in 158 of 184, missed measured ordered moments by 0.3 μB on average, and gave an order to 10 of 11 that really have none."}, "notes": ["The moments are spins alone, and a site's is that within a sphere whose radius is about 0.4 of its atom's shortest bond.", "A label such as O4 counts that element's sites, in the structure's order."], "caution": "Some of these results are doubtful; see the notes after them.", "values": {"magnetic_order": "antiferromagnetic", "kind_of_order_is_decided_in_this_method": true, "net_moment_μB_per_formula_unit": 0.0, "site_moments_μB": {"Cu": [0.23, -0.23], "Fe": [3.84, -3.84], "O4": [0.05, -0.05]}, "list_of_orders": [{"order": "the ground state's order (spins opposed in all of the Fe–Fe pairs at 3.92 Å and all at 8.60 Å)", "energy_meV_per_magnetic_atom": -112}, {"order": "spins opposed in all of the Fe–Fe pairs at 3.92 Å and none at 8.60 Å", "energy_meV_per_magnetic_atom": -104}, {"order": "parallel spins", "energy_meV_per_magnetic_atom": 0}, {"order": "spins opposed in none of the Fe–Fe pairs at 3.92 Å and all at 8.60 Å", "energy_meV_per_magnetic_atom": 3.7}]}, "structure": {"cell": {"a": 8.601, "c": 3.917}, "sites": [["Ba", "1a", 0, 0, 0], ["La", "4j", 0.2114, 0.3741, 0], ["Cu", "4k", 0.0882, 0.6686, 0.5], ["Fe", "1d", 0.5, 0.5, 0.5], ["O", "1c", 0.5, 0.5, 0], ["O", "4j", 0.0878, 0.6587, 0], ["O", "4k", 0.1056, 0.2342, 0.5], ["O", "4k", 0.2763, 0.5569, 0.5]], "relaxed_in": "r²SCAN+U (U = 2.5 eV on Fe)", "starting_structure": "a calculated one from the Open Quantum Materials Database"}, "ground_state": {"method": "r²SCAN+U", "program": "dft", "energy_above_hull_meV_per_atom": 0}, "notes_on_the_results": {"notes": ["By their coarse meshes of k-points, the list's energies can be several meV off.", "Spins are opposed in all of the Fe–Fe pairs at 3.92 Å. The spins form alternating (111) layers, 3.3 Å apart. The pairs that O bridges at over 140° are Cu–O–Fe at 3.83 Å (164°), all opposed; Cu–O–Cu at 3.92 Å (175°) and 4.17 Å (174°), all opposed; and Fe–O–Fe at 3.92 Å (180°), all opposed.", "This is the lowest state found from 18 collinear starts. The list's distances and energies, per Fe, are from rougher runs with fewer k-points, on the structure relaxed from parallel spins. With the full k-points, and relaxed only where that promised a gain, this state lies 107 meV per Fe below parallel spins. The list leaves out the state without moments, which lies at +2328.", "The electrons with a U may settle in several states, and this is the lowest that a search found in this cell.", "The ground state's Fermi level lies about 0.3 eV below a gap of about 0.5 eV, with 2 holes between them for every 46 atoms.", "The crystal comes out as a metal with its U, which suits insulators: a U favours moments, and an order of charges or orbitals that would open a gap can be missed."]}}